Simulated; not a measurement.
{"property": "XPS core-level shifts at a defect", "host": "α-Al₂O₃", "formula": "Al2O3", "space_group": "R-3c", "defect": "F on a site of O next to F on a site of O", "symbol": "F_O–F_O(-2)", "charge": -2, "series": ["Core-level shifts of F in α-Al₂O₃", "Core-level shifts of the host's atoms around a guest on a site of O next to F on a site of O in α-Al₂O₃"], "method": "Every value is calculated by DFT, and not measured, in the plane-wave PAW program VASP 6.6.1. The cell has 190 sites, on a lattice from r²SCAN in our DFT code, with one mean-value k-point, a cutoff of 410 eV and the PAW files Al_GW, F and O. The start is the lowest state of this charge in an earlier search of many sites, shapes and spins, in r²SCAN and HSE06. Its relaxation is in the meta-GGA r²SCAN, as a closed shell. That state's bonds, charges and core levels are used to choose at most three atoms, within 5.5 Å of the defect. On that structure, r²SCAN, the screened hybrid HSE06 and the GGA PBEsol give each one's binding energy as the difference of two total energies (ΔSCF), without and with a whole core hole. Its electron leaves the cell, the valence electrons relax, and the atoms and the other core electrons are held. The hole has no spin, and there is no spin–orbit coupling. Such an energy holds a constant of the PAW file, so only its shift is given, from a reference in the same supercell. Our own code aligns each cell with the perfect one by its far atoms' core levels, and takes out the potential of a charged defect's images, as Kumagai and Oba's point charges (Phys. Rev. B 89, 195205) in the crystal's calculated static permittivity. Bader charges are from critic2, with the smooth valence density summed in the whole density's basins, so they can differ from all-electron ones. The warm-ups start from neutral atoms' density, which in a charged cell draws a harmless warning from VASP's mixer (BRMIX).", "definitions": "A positive shift is to a higher binding energy. It's that between two peaks of one sample, with one Fermi level, in the limit of few defects. A defect that moves the Fermi level also moves all the peaks together, which isn't counted. A charged defect's own potential is counted, with no screening by free carriers or by a nearby defect of the other sign. The initial-state part is from the Kohn–Sham core level in the ground state, and the screening part is the rest, which is negative where the electrons screen the hole better than at the reference. The final state is the one that an SCF with a closed shell reached, and there are no satellites, widths or intensities. Few atoms lie beside a dilute defect, so a shift doesn't show that its peak could be seen. A small v is a vacancy.", "lab_check": "This method missed its lab check, whose mark was a mean miss of 25%. On 36 shifts of a host's atom with one or two known bonds changed, r²SCAN's mean miss was 0.63 eV, or 56% of the measured shifts' mean size (59% in HSE06 and 52% in PBEsol). Of the 34 that were measured at 0.3 eV or more, it gave 33 the right sign and 1 almost no shift, but it gave the smaller shift of Si–H in silicon the wrong sign. All are lines of O, C, Si, Ge or As, so no metal's line was checked, and none was measured at a lone defect in a bulk crystal. They are of the same bond at a surface, at an interface or in a film, where its strain, screening and charge differ. Our shift was too large in 13 of the 14 where our defect was charged (mostly O–H), and too small in 15 of the 22 where it was neutral. On 6 shifts between two forms of a guest, mostly in heavily doped or implanted samples, r²SCAN's mean miss was 2.55 eV (89%), with every sign right. Most of that miss is from two shifts in SiO₂ between forms of opposite charge, which it made about 2.5 times too large.", "known_error": "In our tests in r²SCAN, a cell about twice as large moved 35 shifts at 16 charged defects by a mean 0.02 eV (1.5% of their mean size) and at most 0.08, and 12 shifts at 6 neutral ones by a mean 0.04 eV (6%) and at most 0.15, at a deep defect in silicon. A cutoff of 600 eV with harder PAW files for the light elements moved 20 shifts by a mean 0.01 eV (0.7%). Like atoms' core levels in the perfect cells differ by up to 0.04 eV, and mostly by under 0.01, so a shift of under 0.1 eV means little. Searching 61 defects again, with three times the random moves, found a lower state at 7 of their 183 stable charges (4%).", "notes": ["Any electrons in the empty site are counted in its neighbours' Bader charges, and can be shared out unevenly among like atoms, so only their sum is reliable.", "In our tests on a few gas molecules, the frozen core of this PAW file for Al put two Al 2p shifts a mean 0.15 eV (12%) off all-electron ΔSCF's in PySCF."], "lines": [{"line": "F 1s", "atom": "F1", "which": "the defect's own F", "neighbours_in_r²SCAN": "3 Al at 1.77 to 2.31 Å, 1 F at 2.13 Å and 3 O at 2.18 to 2.27 Å", "Bader_charge_in_r²SCAN_e": -0.93, "against": "the line of F_O(+1) in the same crystal", "shift_eV": {"r²SCAN": -4.59, "HSE06": -4.56, "PBEsol": -4.38}, "agreement_between_methods": "The three methods agree on the sign. They span 0.21 eV, or 5% of their mean size.", "parts_in_r²SCAN_eV": {"initial_state": -4.6, "screening": 0.01}, "alignment_and_images_included_in_r²SCAN_eV": -0.96, "reference_sites_in_r²SCAN": [{"neighbours": "4 Al at 1.94 to 2.18 Å", "Bader_charge_e": -0.94}]}, {"line": "F 1s", "atom": "F2", "which": "the defect's own F", "neighbours_in_r²SCAN": "3 Al at 1.78 to 2.16 Å, 1 F at 2.13 Å and 1 O at 2.27 Å", "Bader_charge_in_r²SCAN_e": -0.94, "against": "the line of F_O(+1) in the same crystal", "shift_eV": {"r²SCAN": -3.51, "HSE06": -3.48, "PBEsol": -3.38}, "agreement_between_methods": "The three methods agree on the sign. They span 0.13 eV, or 4% of their mean size.", "parts_in_r²SCAN_eV": {"initial_state": -3.32, "screening": -0.19}, "alignment_and_images_included_in_r²SCAN_eV": -0.96, "reference_sites_in_r²SCAN": [{"neighbours": "4 Al at 1.94 to 2.18 Å", "Bader_charge_e": -0.94}]}, {"line": "Al 2p", "atom": "Al3", "which": "the Al whose bonds the defect changes most, or one of several such, which is on or near a site of its own, 1.2 Å from the nearest part of the defect", "neighbours_in_r²SCAN": "3 O at 1.94 to 2.15 Å", "Bader_charge_in_r²SCAN_e": 2.12, "against": "the line of Al in the perfect crystal", "shift_eV": {"r²SCAN": -2.23, "HSE06": -2.08, "PBEsol": -1.99}, "agreement_between_methods": "The three methods agree on the sign. They span 0.24 eV, or 11% of their mean size.", "parts_in_r²SCAN_eV": {"initial_state": -1.39, "screening": -0.84}, "alignment_and_images_included_in_r²SCAN_eV": -0.61, "reference_sites_in_r²SCAN": [{"neighbours": "6 O at 1.86 to 1.97 Å", "Bader_charge_e": 2.51}]}], "structure_in_r²SCAN": {"shape": "One F lies between the sites, with 3 Al at 1.77 to 2.31 Å, 1 F at 2.13 Å and 3 O at 2.18 to 2.27 Å. One F lies 0.83 Å from a 4-fold site of O, with 3 Al at 1.78 to 2.16 Å, 1 F at 2.13 Å and 1 O at 2.27 Å. A 4-fold site of O is empty, 3.04 Å from the F and 3.15 Å from the F. Those two atoms are 2.13 Å apart. Of the host's other atoms, these have drawn together: Al–Al from 3.22 to 2.55 Å and Al–Al from 3.50 to 2.74 Å. Of the host's other atoms, these have drawn apart: Al–O from 1.97 to 2.60 Å and Al–O from 1.97 to 2.84 Å.", "largest_force_eV_per_Å": 0.03, "triplet_above_the_closed_shell_at_this_structure_and_k_point_eV": 1.39, "nearest_and_most_shifted_atoms": {"columns": "atom, x, y and z (Å from the defect's middle), Bader charge (e), and initial-state shift (eV; Al 2p, F 1s and O 1s) from its own site in the perfect crystal, or for one of the defect's own atoms from its reference", "rows": ["F1 1.093 -0.415 -0.769 -0.93 -4.60", "F2 0.697 1.149 0.618 -0.94 -3.32", "Al3 -1.377 -1.798 -0.166 +2.12 -1.39", "Al4 1.336 -0.892 0.919 +2.52 -0.12", "Al5 1.414 2.022 -0.756 +2.52 -0.25", "Al6 -1.179 0.496 1.321 +2.41 -0.84", "Al7 -3.482 -0.914 0.975 +1.28 -1.79", "Al8 -0.989 0.431 -1.322 +1.20 -1.86", "Al9 1.357 -0.792 -2.789 +2.52 -0.59", "O10 2.230 0.788 -2.189 -1.66 -1.01", "O11 -0.382 -0.865 -2.380 -1.65 -2.01", "O12 -0.411 2.049 2.379 -1.66 -1.00", "O13 3.109 -0.757 0.223 -1.67 -0.85", "O14 0.481 -2.421 0.225 -1.68 -0.99", "O15 2.093 0.390 2.355 -1.67 -0.71", "O16 0.594 3.481 0.121 -1.67 -0.68", "O17 -0.300 -3.534 -2.135 -1.65 -1.61", "Al18 -1.025 -2.247 -3.287 +2.51 -1.27", "O19 0.618 -2.124 -4.247 -1.67 -1.09"]}, "references": {"F_O(+1)": "One F lies on a 4-fold site of O, with 4 Al at 1.94 to 2.18 Å."}, "primitive_cell_Å": ["-4.7596 0.0000 0.0000", "2.3798 -4.1219 0.0000", "-2.3798 1.3740 4.3321"], "supercell_matrix": [[-2, -3, -1], [0, 2, -1], [3, 0, -1]], "nearest_image_Å": 12.7}, "run_times": ["r²SCAN relaxation in VASP, with core levels and a triplet's single point, 2 runs (190 atoms): 535 to 604 s each on 16 vCPUs (AMD EPYC, Intel Xeon).", "r²SCAN relaxation of the perfect cell in VASP, with core levels and Bader charges (190 atoms): 284 s on 16 vCPUs (AMD EPYC).", "r²SCAN single point in VASP, and its Bader charges in critic2, 3 runs (190 atoms): 226 to 230 s each on 16 vCPUs (AMD EPYC, Intel Xeon).", "r²SCAN single points without a core hole and with each, in VASP, from a semilocal warm-up, 4 runs (190 atoms): 305 to 761 s each on 16 vCPUs (AMD EPYC).", "HSE06 single point without a core hole, in VASP, from a semilocal warm-up, 3 runs (190 atoms): 828 to 1,127 s each on 16 vCPUs (AMD EPYC, Intel Xeon).", "HSE06 single point with a core hole, in VASP, from a semilocal warm-up, 6 runs (190 atoms): 835 to 1,301 s each on 16 vCPUs (AMD EPYC, Intel Xeon).", "PBEsol single points without a core hole and with each, in VASP, from a semilocal warm-up, 4 runs (190 atoms): 177 to 457 s each on 16 vCPUs (AMD EPYC).", "PBEsol single point without a core hole, in VASP, from a semilocal warm-up (190 atoms): 63 s on 16 vCPUs (Intel Xeon)."]}